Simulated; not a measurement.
{"subject": "Diffusion of Ti along the coincidence interface of Cu(001) with TiN(001)", "series": ["Solutes and the host's own atoms diffusing along the coincidence interface of Cu(001) with TiN(001), in which the moving element changes", "Diffusion of Ti along interfaces of Cu (fcc), in which the liner or cap changes"], "method": "Plane-wave PAW r²SCAN, at a cutoff of 510 eV, with no spin–orbit coupling, zero-point energy, tunnelling or entropy. The periodic cell has 177 sites and one defect, 9.1 Å from its images. Its size is fixed, as are the atoms at its second interface, 15.0 Å away through the Cu and 8.7 Å on the other side. The perfect crystal's cell has 108 sites, and meshes that are about as dense. A learned potential proposed the defect's forms and the hops between them, some of several atoms at once, from 4.5 Å into the Cu, where heights are negative, to 1.0 Å beyond the interface. The guest wasn't tried on the sites of the TiN or inside that, where it may lie lower. An optimiser of ours then relaxed on r²SCAN's forces the forms that might be lowest, and the forms and saddles of the lowest routes, aiming at 0.03 eV/Å, on 5 k-points and with a Gaussian smearing of 0.25 eV. It passed by those of the host's hops that the potential, corrected by the case's DFT results, put about 0.3 eV or more under their route's top. Hops in which atoms pass from site to site in a ring round the cell were left out. Each relaxed hop was traced from end to end, in steps that move no atom by more than about 1 Å, so a short one may have no points but its ends and its top. No frequencies were calculated. Each energy is a single point on 30 k-points, with a search for lower electronic states, extrapolated from a smearing of 0.15 eV. There the program solves a few k-points and interpolates to the rest, and the search's trials take a coarser mesh. The other methods are such single points on r²SCAN's deciding structures, on 30 k-points, scaled to their own volume of Cu: PBEsol (480 eV, lengths × 0.9964) and RPBE (480 eV, lengths × 1.0269). Lengths, charges and moments are r²SCAN's. A route is a chain of hops that carries Ti on without end, at least partly along the named direction, and its migration barrier is its highest point over that defect's lowest form. A guest and its vacancy or extra atom travel together, within about half the cell's width, so routes on which they part are left out. Each activation energy counts from the lowest state in its own cell, so where the interface binds the mover it can have a higher one than the crystal and still carry more. An activation energy adds the cost of forming that defect from the lowest state of Ti in the same cell, with the host's atoms taken from or given to the perfect crystal.", "known_errors": "In random cases without a gap, a second search, twice as hard and on another potential, changed the easiest direction's value by 0.03 eV on average (2% of the mean value), and by over 0.1 eV in 4 of 32, and the other direction's by 0.02 eV on average (1% of the mean value), and by over 0.1 eV in 3 of 32. In tests, mostly of metals' grain boundaries, a new search in a cell of about twice the area changed the easiest direction's value by 0.15 eV on average (8% of the mean value), and by over 0.1 eV in 7 of 12, and the other direction's by 0.13 eV on average (6% of the mean value), and by over 0.1 eV in 3 of 11. One ordered boundary or interface at 0 K isn't a real one, which is more disordered and has many routes.", "lab_check": "This sort missed its lab check, of activation energies along wires' interfaces. Differences between liners or caps were off by 0.39 eV, or 128% of their measured size. Real liners and caps are often amorphous, and ours are crystals.", "clean_interface": {"method": "r²SCAN", "surface_cells_of_wire_and_partner": [13, 9], "angle_between_their_shortest_lattice_vectors_deg": 33.7, "wire_strain_percent": 0, "partner_principal_strains_percent": [1.5, 1.5], "wire_thickness_A": 15.0, "partner_thickness_A": 8.6, "wire_atoms_in_a_full_layer": 13, "wire_atoms_added_at_the_interface": 1, "wires_outer_layers": [{"atoms": 14, "spacing_from_the_partners_first_layer_A": 2.32}], "pairs_across_the_interface": {"Cu-N": {"shortest_A": 1.99, "within_2.44_A": {"pairs_per_nm2": 7.2, "mean_A": 2.01}}, "Cu-Ti": {"shortest_A": 2.67, "within_3.5_A": {"pairs_per_nm2": 45.7, "mean_A": 2.96}}}, "work_of_separation_J_m2": 1.44, "parted_face": "The faces keep the interface's own arrangement or number of atoms, so they aren't both perfect.", "work_of_adhesion_against_a_perfect_face_J_m2": 1.32, "work_of_parting_one_layer_within_the_wire_J_m2": 2.85, "found_by": "learned potentials' searches over translations and the number of the wire's atoms, with the lowest forms relaxed in r²SCAN. The orientation and termination were chosen, and the interface was kept sharp."}, "doubts": ["Some of these results are doubtful; see the notes after them."], "in_the_perfect_crystal": [{"defect": "Ti on a site", "searched": {"PET-MAD": {"starts": 5, "forms": 1}, "r²SCAN": {"forms": 1}}, "forms": [{"form": "A", "Ti": {"neighbours_A": {"Cu": [2.57, 2.57, 2.57, 2.57, 2.57, 2.57, 2.57, 2.57, 2.57, 2.57, 2.57, 2.58]}, "next_atom_beyond_those_A": 3.57, "Voronoi_volume_A3": 12.0, "from_the_nearest_Cu_site_A": 0.0, "Bader_charge_e": 1.39, "moment_muB": -0.0}, "over_the_lowest_form_eV": {"r²SCAN": 0.0}}], "lowest_form_over_the_lowest_state_of_Ti_here_eV": {"r²SCAN": 0.0, "PBEsol": 0.0, "RPBE": 0.0}}, {"defect": "Ti in place of Cu, with one Cu vacancy", "searched": {"PET-MAD": {"starts": 20, "forms": 7, "paths": 17}, "r²SCAN": {"forms": 7, "paths": 2, "further_tops_looked_at": 5}}, "forms": [{"form": "A", "Ti": {"neighbours_A": {"Cu": [2.57, 2.57, 2.57, 2.57, 2.57, 2.57, 2.57, 2.57, 2.58, 2.58, 2.58, 2.58]}, "next_atom_beyond_those_A": 3.56, "Voronoi_volume_A3": 12.1, "from_the_nearest_Cu_site_A": 0.0, "Bader_charge_e": 1.39, "moment_muB": 0.0}, "emptiest_Cu_site_before_it_was_emptied": {"neighbours_A": {"Cu": [2.53, 2.53, 2.53, 2.53, 2.53, 2.53, 2.53, 2.53, 2.53, 2.53, 2.53, 2.53]}, "next_atom_beyond_those_A": 3.58, "Voronoi_volume_A3": 11.4}, "nearest_atom_to_that_site_now_A": 2.48, "Ti_to_that_A": 6.69, "over_the_lowest_form_eV": {"r²SCAN": 0.0}}, {"form": "B", "Ti": {"neighbours_A": {"Cu": [2.53, 2.53, 2.53, 2.53, 2.56, 2.56, 2.63, 2.63, 2.63, 2.63, 2.67]}, "next_atom_beyond_those_A": 3.39, "Voronoi_volume_A3": 13.3, "from_the_nearest_Cu_site_A": 0.17, "Bader_charge_e": 1.39, "moment_muB": -0.0}, "emptiest_Cu_site_before_it_was_emptied": {"neighbours_A": {"Cu": [2.53, 2.53, 2.53, 2.53, 2.53, 2.53, 2.53, 2.53, 2.53, 2.53, 2.53, 2.53]}, "next_atom_beyond_those_A": 3.58, "Voronoi_volume_A3": 11.4}, "nearest_atom_to_that_site_now_A": 2.36, "Ti_to_that_A": 2.36, "over_the_lowest_form_eV": {"r²SCAN": 0.01}}, {"form": "C", "Ti": {"neighbours_A": {"Cu": [2.57, 2.57, 2.57, 2.57, 2.57, 2.57, 2.57, 2.57, 2.57, 2.57, 2.58, 2.58]}, "next_atom_beyond_those_A": 3.56, "Voronoi_volume_A3": 12.0, "from_the_nearest_Cu_site_A": 0.0, "Bader_charge_e": 1.39, "moment_muB": 0.0}, "emptiest_Cu_site_before_it_was_emptied": {"neighbours_A": {"Cu": [2.53, 2.53, 2.53, 2.53, 2.53, 2.53, 2.53, 2.53, 2.53, 2.53, 2.53, 2.53]}, "next_atom_beyond_those_A": 3.58, "Voronoi_volume_A3": 11.4}, "nearest_atom_to_that_site_now_A": 2.49, "Ti_to_that_A": 5.65, "over_the_lowest_form_eV": {"r²SCAN": 0.05}}, {"form": "D", "Ti": {"neighbours_A": {"Cu": [2.56, 2.56, 2.57, 2.57, 2.57, 2.57, 2.57, 2.57, 2.57, 2.57, 2.57, 2.57]}, "next_atom_beyond_those_A": 3.56, "Voronoi_volume_A3": 12.0, "from_the_nearest_Cu_site_A": 0.01, "Bader_charge_e": 1.39, "moment_muB": -0.0}, "emptiest_Cu_site_before_it_was_emptied": {"neighbours_A": {"Cu": [2.53, 2.53, 2.53, 2.53, 2.53, 2.53, 2.53, 2.53, 2.53, 2.53, 2.53, 2.53]}, "next_atom_beyond_those_A": 3.58, "Voronoi_volume_A3": 11.4}, "nearest_atom_to_that_site_now_A": 2.49, "Ti_to_that_A": 3.58, "over_the_lowest_form_eV": {"r²SCAN": 0.07}}], "lowest_form_over_the_lowest_state_of_Ti_here_eV": {"r²SCAN": 1.13, "PBEsol": 1.23, "RPBE": 0.98}, "main_hops": [{"hop": 1, "between_forms": ["B", "B"], "atoms_that_move_A": [["Ti", 2.19]], "Ti_at_the_top": {"neighbours_A": {"Cu": [2.41, 2.41, 2.41, 2.41, 2.75, 2.75, 2.75, 2.76]}, "next_atom_beyond_those_A": 3.28, "Voronoi_volume_A3": 14.9, "Bader_charge_e": 1.4, "moment_muB": 0.33}, "top_over_its_two_ends_eV": {"r²SCAN": [0.57, 0.57]}, "top_over_the_lowest_form_eV": {"r²SCAN": 0.57}}, {"hop": 2, "between_forms": ["D", "B"], "atoms_that_move_A": [["Cu", 2.42]], "Cu_at_the_top": {"neighbours_A": {"Cu": [2.33, 2.33, 2.35, 2.35, 2.67, 2.74, 2.76], "Ti": [2.69]}, "next_atom_beyond_those_A": 3.25, "Voronoi_volume_A3": 14.4, "Bader_charge_e": -0.02, "moment_muB": -0.0}, "top_over_its_two_ends_eV": {"r²SCAN": [0.67, 0.73]}, "top_over_the_lowest_form_eV": {"r²SCAN": 0.73}}], "lowest_route_in_any_direction": {"hops_in_a_repeat": 5, "repeat_A": 2.53, "highest_hop": 2, "migration_barrier_eV": {"r²SCAN": 0.73, "PBEsol": 0.74, "RPBE": 0.63}}}, {"defect": "Ti as an interstitial, or on a site beside an interstitial Cu atom", "not_calculated": "The learned potential put this defect's forms, and any routes that it found, over 1 eV above another's."}], "at_the_interface": [{"defect": "Ti on a site", "searched": {"PET-MAD": {"starts": 30, "forms": 14}, "r²SCAN": {"forms": 3}}, "forms": [{"form": "A", "Ti": {"height_A": -0.91, "neighbours_A": {"N": [1.99]}, "next_atom_beyond_those_A": 2.49, "Voronoi_volume_A3": 13.2, "from_the_nearest_Cu_site_A": 0.05, "Bader_charge_e": 1.42, "moment_muB": 0.0}, "over_the_lowest_form_eV": {"r²SCAN": 0.0}}, {"form": "B", "Ti": {"height_A": -0.93, "neighbours_A": {"N": [1.98]}, "next_atom_beyond_those_A": 2.47, "Voronoi_volume_A3": 13.3, "from_the_nearest_Cu_site_A": 0.13, "Bader_charge_e": 1.43, "moment_muB": 0.0}, "over_the_lowest_form_eV": {"r²SCAN": 0.09}}], "lowest_form_over_the_lowest_state_of_Ti_here_eV": {"r²SCAN": 0.0, "PBEsol": 0.0, "RPBE": 0.0}}, {"defect": "Ti in place of Cu, with one Cu vacancy", "searched": {"PET-MAD": {"starts": 292, "forms": 209, "paths": 300}, "r²SCAN": {"forms": 26, "paths": 18, "further_tops_looked_at": 5}}, "forms": [{"form": "A", "Ti": {"height_A": -0.97, "neighbours_A": {"N": [2.0]}, "next_atom_beyond_those_A": 2.54, "Voronoi_volume_A3": 14.3, "from_the_nearest_Cu_site_A": 0.31, "Bader_charge_e": 1.42, "moment_muB": 0.18}, "emptiest_Cu_site_before_it_was_emptied": {"height_A": -1.44, "neighbours_A": {"Cu": [2.35, 2.36, 2.41, 2.51, 2.51, 2.59, 2.61, 2.69, 2.81], "Ti": [2.67]}, "next_atom_beyond_those_A": 3.06, "Voronoi_volume_A3": 12.7}, "nearest_atom_to_that_site_now_A": 1.65, "Ti_to_that_A": 2.28, "host_atoms_well_off_their_sites": 1, "over_the_lowest_form_eV": {"r²SCAN": 0.0}}, {"form": "B", "Ti": {"height_A": -0.99, "neighbours_A": {"N": [2.0]}, "next_atom_beyond_those_A": 2.52, "Voronoi_volume_A3": 14.3, "from_the_nearest_Cu_site_A": 0.33, "Bader_charge_e": 1.42, "moment_muB": 0.23}, "emptiest_Cu_site_before_it_was_emptied": {"height_A": -1.56, "neighbours_A": {"Cu": [2.34, 2.36, 2.4, 2.42, 2.43, 2.45, 2.57, 2.57, 2.81], "Ti": [2.69]}, "next_atom_beyond_those_A": 3.22, "Voronoi_volume_A3": 11.8}, "nearest_atom_to_that_site_now_A": 2.01, "Ti_to_that_A": 2.13, "over_the_lowest_form_eV": {"r²SCAN": 0.06}}, {"form": "C", "Ti": {"height_A": -0.96, "neighbours_A": {"N": [1.99]}, "next_atom_beyond_those_A": 2.54, "Voronoi_volume_A3": 14.0, "from_the_nearest_Cu_site_A": 0.3, "Bader_charge_e": 1.45, "moment_muB": -0.0}, "emptiest_Cu_site_before_it_was_emptied": {"height_A": -0.77, "neighbours_A": {"N": [1.99]}, "next_atom_beyond_those_A": 2.41, "Voronoi_volume_A3": 12.0}, "nearest_atom_to_that_site_now_A": 1.36, "Ti_to_that_A": 4.44, "host_atoms_well_off_their_sites": 2, "over_the_lowest_form_eV": {"r²SCAN": 0.1}}, {"form": "D", "Ti": {"height_A": -0.88, "neighbours_A": {"N": [1.97]}, "next_atom_beyond_those_A": 2.44, "Voronoi_volume_A3": 13.6, "from_the_nearest_Cu_site_A": 0.37, "Bader_charge_e": 1.35, "moment_muB": 0.0}, "emptiest_Cu_site_before_it_was_emptied": {"height_A": -1.39, "neighbours_A": {"Cu": [2.44, 2.44, 2.45, 2.47, 2.48, 2.48, 2.56, 2.61, 2.87], "Ti": [2.76], "N": [2.86]}, "next_atom_beyond_those_A": 3.27, "Voronoi_volume_A3": 12.6}, "nearest_atom_to_that_site_now_A": 1.44, "Ti_to_that_A": 4.17, "host_atoms_well_off_their_sites": 1, "over_the_lowest_form_eV": {"r²SCAN": 0.55}}, {"form": "E", "Ti": {"height_A": -0.88, "neighbours_A": {"N": [2.02]}, "next_atom_beyond_those_A": 2.45, "Voronoi_volume_A3": 13.9, "from_the_nearest_Cu_site_A": 0.8, "Bader_charge_e": 1.34, "moment_muB": 0.0}, "emptiest_Cu_site_before_it_was_emptied": {"height_A": -0.77, "neighbours_A": {"N": [1.99]}, "next_atom_beyond_those_A": 2.41, "Voronoi_volume_A3": 12.0}, "nearest_atom_to_that_site_now_A": 1.4, "Ti_to_that_A": 2.74, "host_atoms_well_off_their_sites": 2, "over_the_lowest_form_eV": {"r²SCAN": 0.55}}], "main_hops": [{"hop": 1, "between_forms": ["E", "D"], "atoms_that_move_A": [["Ti", 2.4], ["Cu", 1.97], ["Cu", 1.21], ["Cu", 1.04]], "Ti_at_the_top": {"height_A": -0.81, "neighbours_A": {"N": [2.02]}, "next_atom_beyond_those_A": 2.52, "Voronoi_volume_A3": 14.6, "Bader_charge_e": 1.26, "moment_muB": 0.38}, "top_over_its_two_ends_eV": {"r²SCAN": [0.51, 0.51]}, "top_over_the_lowest_form_eV": {"r²SCAN": 1.06}}], "lowest_route_along_[110]": {"hops_in_a_repeat": 31, "repeat_A": {"[110]": 5.06, "[-110]": 7.58}, "highest_hop": 1, "migration_barrier_eV": {"r²SCAN": 1.06, "PBEsol": 1.11, "RPBE": 0.98}}, "lowest_route_along_[-110]": {"hops_in_a_repeat": 31, "repeat_A": {"[110]": 5.06, "[-110]": 7.58}, "highest_hop": 1, "migration_barrier_eV": {"r²SCAN": 1.06, "PBEsol": 1.11, "RPBE": 0.98}}}, {"defect": "Ti as an interstitial, or on a site beside an interstitial Cu atom", "searched": {"PET-MAD": {"starts": 254, "forms": 136, "paths": 666}, "r²SCAN": {"forms": 17, "paths": 9, "further_tops_looked_at": 4}}, "forms": [{"form": "A", "Ti": {"height_A": -0.93, "neighbours_A": {"N": [2.01]}, "next_atom_beyond_those_A": 2.45, "Voronoi_volume_A3": 13.3, "from_the_nearest_Cu_site_A": 0.12, "Bader_charge_e": 1.43, "moment_muB": 0.0}, "Cu_atom_farthest_off_a_site": {"height_A": -1.48, "neighbours_A": {"Cu": [2.29, 2.31, 2.32, 2.34, 2.56, 2.58, 2.75], "Ti": [2.59, 2.61]}, "next_atom_beyond_those_A": 3.22, "Voronoi_volume_A3": 12.2, "from_the_nearest_Cu_site_A": 1.27}, "Ti_to_that_A": 2.59, "host_atoms_well_off_their_sites": 3, "over_the_lowest_form_eV": {"r²SCAN": 0.0}}, {"form": "B", "Ti": {"height_A": -2.68, "neighbours_A": {"Cu": [2.55, 2.59, 2.64, 2.66, 2.68, 2.7, 2.71, 2.73, 2.76, 2.78, 2.83, 2.86, 3.02, 3.05, 3.16]}, "next_atom_beyond_those_A": 3.56, "Voronoi_volume_A3": 13.9, "from_the_nearest_Cu_site_A": 0.06, "Bader_charge_e": 1.46, "moment_muB": -0.0}, "Cu_atom_farthest_off_a_site": {"height_A": -0.76, "neighbours_A": {"N": [1.99]}, "next_atom_beyond_those_A": 2.4, "Voronoi_volume_A3": 12.3, "from_the_nearest_Cu_site_A": 1.36}, "Ti_to_that_A": 2.64, "host_atoms_well_off_their_sites": 6, "over_the_lowest_form_eV": {"r²SCAN": 0.99}}, {"form": "C", "Ti": {"height_A": -2.98, "neighbours_A": {"Cu": [2.43, 2.44, 2.45, 2.52, 2.54, 2.65, 2.68, 2.74, 2.75, 2.91, 2.93, 2.97, 2.99]}, "next_atom_beyond_those_A": 3.58, "Voronoi_volume_A3": 12.9, "from_the_nearest_Cu_site_A": 0.86, "Bader_charge_e": 1.38, "moment_muB": 0.0}, "Cu_atom_farthest_off_a_site": {"height_A": -3.08, "neighbours_A": {"Cu": [2.28, 2.3, 2.31, 2.39, 2.46, 2.47, 2.51, 2.52, 2.52]}, "next_atom_beyond_those_A": 2.94, "Voronoi_volume_A3": 11.4, "from_the_nearest_Cu_site_A": 1.26}, "Ti_to_that_A": 4.56, "host_atoms_well_off_their_sites": 6, "over_the_lowest_form_eV": {"r²SCAN": 1.81}}], "main_hops": [{"hop": 1, "between_forms": ["one that isn't listed", "one that isn't listed"], "atoms_that_move_A": [["Cu", 2.46], ["Cu", 2.25], ["Ti", 2.25], ["Cu", 2.23], ["Cu", 1.53], ["Cu", 1.2], ["Cu", 1.02], ["Cu", 0.84]], "Ti_at_the_top": {"height_A": -2.75, "neighbours_A": {"Cu": [2.39, 2.42, 2.48, 2.59, 2.6, 2.6, 2.69, 2.79, 2.86, 2.9]}, "next_atom_beyond_those_A": 3.03, "Voronoi_volume_A3": 13.6, "Bader_charge_e": 1.41, "moment_muB": -0.0}, "top_over_the_lowest_form_eV": {"r²SCAN": 2.06}}, {"hop": 2, "between_forms": ["one that isn't listed", "one that isn't listed"], "atoms_that_move_A": [["Cu", 2.66], ["Ti", 1.59], ["Cu", 1.33], ["Cu", 0.91]], "Ti_at_the_top": {"height_A": -3.01, "neighbours_A": {"Cu": [2.35, 2.39, 2.43, 2.43, 2.47, 2.48, 2.62, 2.64, 2.7, 2.7]}, "next_atom_beyond_those_A": 2.96, "Voronoi_volume_A3": 11.9, "Bader_charge_e": 1.34, "moment_muB": 0.0}, "top": "Its higher end, as no barrier was found between the two.", "top_over_the_lowest_form_eV": {"r²SCAN": 2.11}}, {"hop": 3, "between_forms": ["one that isn't listed", "one that isn't listed"], "atoms_that_move_A": [["Cu", 1.11], ["Ti", 1.02], ["Cu", 0.91]], "Ti_at_the_top": {"height_A": -3.02, "neighbours_A": {"Cu": [2.34, 2.4, 2.43, 2.44, 2.45, 2.47, 2.61, 2.62, 2.69, 2.7, 2.87, 3.03]}, "next_atom_beyond_those_A": 3.38, "Voronoi_volume_A3": 11.8, "Bader_charge_e": 1.34, "moment_muB": -0.0}, "top_over_the_lowest_form_eV": {"r²SCAN": 2.12}}, {"hop": 4, "between_forms": ["B", "C"], "atoms_that_move_A": [["Cu", 1.99], ["Cu", 1.83], ["Ti", 1.63], ["Cu", 1.57], ["Cu", 1.23], ["Cu", 1.19], ["Cu", 0.99], ["Cu", 0.89]], "Ti_at_the_top": {"height_A": -2.84, "neighbours_A": {"Cu": [2.39, 2.4, 2.49, 2.54, 2.54, 2.65, 2.65, 2.68, 2.72, 2.78, 2.87]}, "next_atom_beyond_those_A": 3.44, "Voronoi_volume_A3": 12.9, "Bader_charge_e": 1.38, "moment_muB": 0.0}, "top_over_its_two_ends_eV": {"r²SCAN": [1.13, 0.32]}, "top_over_the_lowest_form_eV": {"r²SCAN": 2.13}}], "lowest_route_along_[110]": {"highest_hop": 4, "migration_barrier_eV": {"r²SCAN": 2.13, "PBEsol": 2.06, "RPBE": 1.87}}, "lowest_route_along_[-110]": {"highest_hop": 4, "migration_barrier_eV": {"r²SCAN": 2.13, "PBEsol": 2.06, "RPBE": 1.87}}}], "result": {"in the perfect crystal": {"carried_in_r²SCAN_by": "Ti in place of Cu, with one Cu vacancy", "activation_energy_eV": {"r²SCAN": 1.87, "PBEsol": 1.98, "RPBE": 1.62}}, "along [110]": {"carried_in_r²SCAN_by": "Ti in place of Cu, with one Cu vacancy", "activation_energy_eV": {"r²SCAN": 1.28, "PBEsol": 1.31, "RPBE": 1.26}}, "along [-110]": {"carried_in_r²SCAN_by": "Ti in place of Cu, with one Cu vacancy", "activation_energy_eV": {"r²SCAN": 1.28, "PBEsol": 1.31, "RPBE": 1.26}}, "segregation_energy_eV_negative_if_bound": {"r²SCAN": -1.18, "PBEsol": -1.12, "RPBE": -1.17}, "easiest_top_over_the_lowest_state_in_the_perfect_crystal_eV": {"r²SCAN": 0.11, "PBEsol": 0.18, "RPBE": 0.09}, "easiest_direction_less_the_perfect_crystal_eV": {"r²SCAN": -0.59, "PBEsol": -0.67, "RPBE": -0.36}, "agreement": "The methods agree on the sign. In r²SCAN, PBEsol and RPBE the activation energy is lower along the interface. They span 0.31 eV, or 46% of the largest.", "with_the_segregation_energy_counted": {"about": "That difference plus the segregation energy is the change in the activation energy of the flux of Ti, while it's dilute and in equilibrium with the perfect crystal. A strongly bound one soon fills its sites, and then gains less.", "easiest_direction_less_the_perfect_crystal_eV": {"r²SCAN": -1.76, "PBEsol": -1.79, "RPBE": -1.53}, "agreement": "The methods agree on the sign. In r²SCAN, PBEsol and RPBE that flux has a lower activation energy along the interface. They span 0.26 eV, or 15% of the largest."}, "log10_rates": {"about": "The common logarithm of (kT/h) exp(−E/kT), per second, with that activation energy as E. The prefactor is assumed, and entropies and correlation are left out, so it may be off by a few powers of ten.", "at_100_C": {"easiest direction": {"r²SCAN": -4.4, "PBEsol": -4.8, "RPBE": -4.1, "spread": 0.7}, "perfect crystal": {"r²SCAN": -12.4, "PBEsol": -13.9, "RPBE": -9.0, "spread": 4.9}}, "at_400_C": {"easiest direction": {"r²SCAN": 3.6, "PBEsol": 3.3, "RPBE": 3.7, "spread": 0.4}, "perfect crystal": {"r²SCAN": -0.9, "PBEsol": -1.7, "RPBE": 1.0, "spread": 2.7}}}}, "structures": {"of": "Ti in place of Cu, with one Cu vacancy, at the interface, relaxed in r²SCAN", "cell_A": [[-7.5849, 5.0566, 0.0], [-5.0566, -7.5849, 0.0], [3.7924, -2.5283, 23.6599]], "interface_at_z_A": 11.83, "symbols": "Ti N Ti N Ti N Ti N Ti N Ti N Ti N Ti N Ti N Cu Cu Cu Cu Cu Cu Cu Cu Cu Cu Cu Cu Cu Ti N Ti N Ti N Ti N Ti N Ti N Ti N Ti N Ti N Ti N Ti N Ti N Ti N Ti N Ti N Ti N Ti N Ti N Ti N Ti N Ti N Ti N Ti N Ti N Ti N Ti N Ti N Cu Cu Cu Cu Cu Cu Cu Cu Cu Cu Cu Cu Cu Cu Cu Cu Cu Cu Cu Cu Cu Cu Cu Cu Cu Cu Cu Cu Cu Cu Cu Cu Cu Cu Cu Cu Cu Cu Cu Cu Cu Cu Cu Cu Cu Cu Cu Cu Cu Cu Cu Cu Cu Cu Cu Cu Cu Cu Cu Cu Cu Cu Cu Cu Cu Cu Cu Cu Cu Cu Cu Cu Cu Cu Cu Cu Cu Cu Cu Cu Cu Cu Cu Cu Cu Cu Cu Cu Cu Cu Ti", "lowest_form_A": [[10.54, 2.14, 19.23], [12.64, 2.53, 19.19], [7.21, -2.96, 19.23], [9.26, -2.53, 19.24], [8.89, -0.43, 19.23], [10.96, -0.0, 19.24], [13.02, 0.43, 19.23], [10.11, -6.74, 19.23], [9.68, -4.68, 19.23], [11.78, -4.2, 19.31], [11.34, -2.1, 19.23], [13.5, -1.66, 19.32], [8.01, 3.84, 19.24], [10.11, 4.21, 19.23], [4.63, -1.31, 19.24], [6.72, -0.87, 19.32], [6.32, 1.26, 19.27], [8.45, 1.66, 19.31], [6.32, 1.26, 21.86], [13.81, -1.35, 21.41], [8.88, -1.25, 21.75], [8.76, 1.35, 21.41], [8.83, 3.83, 21.75], [11.39, -6.36, 21.75], [11.34, -1.28, 21.75], [11.37, 1.24, 21.68], [6.3, -3.79, 21.67], [6.41, -1.18, 21.41], [13.93, 1.26, 21.67], [8.85, -3.77, 21.68], [11.46, -3.88, 21.41], [4.26, 0.84, 12.98], [6.31, 1.27, 13.02], [5.9, 3.37, 13.0], [8.02, 3.76, 13.02], [2.5, -1.65, 12.99], [4.62, -1.28, 12.98], [6.69, -0.84, 12.99], [8.85, -0.4, 12.85], [8.33, 1.7, 13.03], [10.57, 2.12, 12.99], [10.14, 4.19, 13.04], [7.14, -2.96, 12.96], [9.27, -2.62, 12.92], [11.4, -2.12, 12.97], [11.04, 0.02, 12.97], [13.08, 0.4, 12.95], [12.65, 2.52, 12.99], [9.69, -4.65, 12.97], [6.31, 1.26, 15.12], [8.42, 1.68, 15.05], [8.0, 3.79, 15.08], [10.12, 4.21, 15.06], [4.63, -1.27, 15.07], [6.74, -0.85, 15.05], [8.85, -0.43, 14.97], [10.95, -0.01, 15.02], [10.52, 2.09, 15.07], [12.65, 2.52, 15.02], [7.18, -2.94, 15.07], [9.27, -2.53, 15.0], [11.36, -2.11, 15.06], [5.9, 3.37, 15.06], [13.06, 0.41, 15.08], [2.52, -1.69, 15.03], [9.7, -4.63, 15.08], [4.21, 0.84, 15.05], [8.42, 1.67, 17.18], [10.53, 2.11, 17.18], [10.12, 4.21, 17.16], [7.17, -2.95, 17.18], [6.74, -0.84, 17.18], [8.85, -0.42, 17.18], [10.95, 0.0, 17.15], [13.06, 0.42, 17.19], [12.64, 2.52, 17.16], [9.69, -4.63, 17.19], [9.27, -2.53, 17.15], [11.38, -2.11, 17.18], [13.48, -1.69, 17.19], [8.0, 3.79, 17.2], [10.1, -6.74, 17.16], [4.64, -1.26, 17.2], [11.81, -4.21, 17.19], [6.32, 1.26, 17.23], [7.58, 2.55, 23.44], [15.14, -0.02, 23.44], [10.09, 0.03, 23.44], [10.1, 2.5, 23.4], [5.09, -2.5, 23.44], [12.64, -5.08, 23.44], [12.66, -0.01, 23.4], [12.64, 2.53, 23.43], [7.56, -2.51, 23.4], [7.61, 0.0, 23.44], [10.13, -5.03, 23.4], [10.13, -2.56, 23.44], [12.62, -2.53, 23.44], [5.07, 6.33, 1.56], [7.58, -3.8, 1.56], [7.59, 3.79, 1.55], [2.52, -1.26, 1.56], [2.54, 1.27, 1.58], [10.11, -1.26, 1.57], [10.12, 3.8, 1.55], [5.05, -1.26, 1.56], [5.06, 1.25, 1.57], [5.05, 3.8, 1.58], [7.59, -1.27, 1.57], [7.58, 1.28, 1.56], [10.1, 1.26, 1.57], [6.32, 5.06, 3.35], [1.27, 0.01, 3.36], [8.85, 2.54, 3.35], [8.85, 5.06, 3.35], [3.79, -0.0, 3.37], [3.8, 2.54, 3.37], [11.37, 2.53, 3.36], [6.32, -2.52, 3.35], [6.33, 0.0, 3.36], [6.32, 2.53, 3.36], [8.85, -2.52, 3.37], [8.84, 0.01, 3.36], [11.37, 0.02, 3.36], [2.53, -1.28, 5.15], [2.52, 1.27, 5.16], [10.1, 3.8, 5.15], [5.06, -1.28, 5.15], [5.07, 1.25, 5.15], [5.07, 3.82, 5.15], [7.56, -3.78, 5.15], [7.58, -1.25, 5.16], [7.6, 1.27, 5.16], [7.59, 3.8, 5.15], [10.11, -1.24, 5.16], [10.11, 1.28, 5.17], [12.64, 1.27, 5.14], [3.8, -0.05, 6.9], [3.82, 2.56, 6.89], [6.28, -2.54, 6.98], [6.35, -0.0, 6.95], [6.34, 2.54, 6.93], [6.35, 5.06, 6.97], [8.8, -2.51, 6.92], [8.86, 0.02, 6.98], [8.85, 2.57, 6.98], [8.85, 5.04, 7.0], [11.4, 0.05, 6.95], [11.34, 2.57, 6.96], [8.82, -5.08, 6.91], [5.06, 1.32, 8.65], [5.06, 3.8, 8.76], [7.58, -1.32, 8.79], [7.62, 1.24, 8.79], [7.56, 3.76, 8.77], [2.59, -1.34, 8.96], [10.16, -1.24, 8.66], [10.08, 1.4, 8.75], [10.06, 3.92, 9.14], [5.05, -1.22, 8.7], [12.69, 1.31, 8.71], [7.52, -3.82, 8.75], [10.11, -3.84, 8.5], [6.28, 2.43, 10.47], [13.78, -0.02, 10.65], [4.54, -1.73, 11.0], [3.7, 0.45, 10.4], [11.37, 0.16, 10.32], [10.41, 2.28, 11.03], [6.83, -2.84, 10.94], [6.26, -0.03, 10.43], [8.78, -5.05, 10.51], [9.13, -2.67, 10.27], [11.43, -2.16, 10.96], [8.3, 3.74, 11.05], [8.88, -0.22, 10.86]], "top_of_the_easiest_route_A": [[10.54, 2.14, 19.23], [12.64, 2.53, 19.19], [7.21, -2.96, 19.23], [9.26, -2.53, 19.24], [8.89, -0.43, 19.23], [10.96, -0.0, 19.24], [13.02, 0.43, 19.23], [10.11, -6.74, 19.23], [9.68, -4.68, 19.23], [11.78, -4.2, 19.31], [11.34, -2.1, 19.23], [13.5, -1.66, 19.32], [8.01, 3.84, 19.24], [10.11, 4.21, 19.23], [4.63, -1.31, 19.24], [6.72, -0.87, 19.32], [6.32, 1.26, 19.27], [8.45, 1.66, 19.31], [6.32, 1.26, 21.86], [13.81, -1.35, 21.41], [8.88, -1.25, 21.75], [8.76, 1.35, 21.41], [8.83, 3.83, 21.75], [11.39, -6.36, 21.75], [11.34, -1.28, 21.75], [11.37, 1.24, 21.68], [6.3, -3.79, 21.67], [6.41, -1.18, 21.41], [13.93, 1.26, 21.67], [8.85, -3.77, 21.68], [11.46, -3.88, 21.41], [4.24, 0.78, 12.98], [6.29, 1.23, 12.93], [5.74, 3.42, 13.02], [7.91, 3.68, 12.93], [2.51, -1.71, 12.96], [4.58, -1.3, 13.01], [6.68, -0.9, 13.0], [8.81, -0.48, 12.96], [8.37, 1.53, 13.08], [10.49, 2.07, 13.02], [10.1, 4.22, 12.97], [7.08, -2.97, 12.95], [9.2, -2.55, 12.96], [11.33, -2.16, 12.91], [10.9, -0.04, 13.0], [13.0, 0.39, 13.01], [12.58, 2.44, 12.97], [9.64, -4.69, 12.98], [6.28, 1.25, 15.09], [8.39, 1.65, 15.1], [7.96, 3.75, 14.99], [10.07, 4.18, 15.02], [4.59, -1.29, 15.09], [6.7, -0.87, 15.05], [8.81, -0.46, 15.1], [10.91, -0.03, 15.04], [10.49, 2.09, 15.07], [12.6, 2.5, 15.02], [7.13, -2.98, 15.07], [9.23, -2.56, 15.01], [11.33, -2.15, 15.07], [5.86, 3.34, 15.07], [13.03, 0.4, 15.09], [2.49, -1.72, 15.02], [9.66, -4.66, 15.04], [4.18, 0.82, 15.04], [8.4, 1.67, 17.18], [10.51, 2.1, 17.19], [10.1, 4.21, 17.15], [7.15, -2.96, 17.19], [6.72, -0.85, 17.18], [8.83, -0.44, 17.2], [10.94, -0.01, 17.16], [13.04, 0.41, 17.2], [12.62, 2.51, 17.16], [9.68, -4.65, 17.18], [9.25, -2.55, 17.15], [11.36, -2.12, 17.19], [13.47, -1.7, 17.17], [7.99, 3.78, 17.19], [10.1, -6.76, 17.16], [4.62, -1.27, 17.2], [11.79, -4.23, 17.18], [6.3, 1.25, 17.23], [7.61, 2.58, 23.44], [15.17, 0.0, 23.45], [10.12, 0.05, 23.44], [10.13, 2.53, 23.41], [5.12, -2.48, 23.43], [12.67, -5.06, 23.44], [12.69, 0.01, 23.4], [12.67, 2.55, 23.43], [7.59, -2.49, 23.4], [7.64, 0.03, 23.44], [10.16, -5.01, 23.4], [10.16, -2.54, 23.44], [12.65, -2.5, 23.44], [5.13, 6.38, 1.56], [7.64, -3.75, 1.57], [7.65, 3.84, 1.55], [2.58, -1.22, 1.56], [2.6, 1.32, 1.57], [10.18, -1.22, 1.57], [10.18, 3.85, 1.55], [5.11, -1.21, 1.56], [5.12, 1.3, 1.56], [5.12, 3.86, 1.57], [7.65, -1.23, 1.57], [7.64, 1.32, 1.56], [10.17, 1.31, 1.58], [6.42, 5.13, 3.36], [1.36, 0.08, 3.37], [8.94, 2.61, 3.35], [8.94, 5.13, 3.35], [3.89, 0.07, 3.36], [3.9, 2.6, 3.35], [11.46, 2.6, 3.37], [6.41, -2.45, 3.36], [6.42, 0.08, 3.36], [6.41, 2.6, 3.35], [8.94, -2.46, 3.37], [8.93, 0.07, 3.36], [11.47, 0.08, 3.36], [2.66, -1.17, 5.15], [2.68, 1.37, 5.15], [10.22, 3.89, 5.15], [5.18, -1.16, 5.14], [5.19, 1.36, 5.16], [5.18, 3.87, 5.15], [7.7, -3.7, 5.16], [7.7, -1.16, 5.16], [7.71, 1.37, 5.15], [7.71, 3.88, 5.14], [10.24, -1.16, 5.12], [10.22, 1.36, 5.16], [12.76, 1.36, 5.15], [3.98, 0.11, 6.97], [3.97, 2.64, 6.97], [6.45, -2.4, 6.93], [6.48, 0.14, 6.96], [6.48, 2.64, 6.96], [6.47, 5.15, 6.89], [9.04, -2.37, 6.92], [8.99, 0.13, 6.96], [8.99, 2.66, 6.98], [9.02, 5.18, 6.96], [11.5, 0.08, 6.93], [11.48, 2.64, 6.94], [9.04, -4.93, 6.91], [5.32, 1.47, 8.78], [5.26, 3.88, 8.87], [7.74, -1.07, 8.77], [7.82, 1.48, 8.84], [7.73, 4.01, 8.67], [2.68, -1.08, 8.76], [10.3, -1.15, 8.78], [10.26, 1.37, 8.75], [10.25, 3.82, 8.96], [5.28, -1.19, 8.74], [12.83, 1.34, 8.56], [7.76, -3.62, 8.54], [10.34, -3.66, 8.76], [14.01, 0.35, 10.52], [9.0, -0.08, 10.78], [10.05, 2.16, 11.07], [3.94, -2.3, 10.54], [4.17, 0.18, 10.38], [11.56, 0.21, 10.41], [12.21, 2.7, 10.37], [6.52, -2.41, 10.61], [6.56, 0.24, 10.55], [9.5, -4.77, 11.0], [8.94, -2.51, 10.32], [11.4, -2.33, 10.83], [7.61, 3.1, 11.02]]}, "notes_on_the_results": {"doubts": ["For Ti in place of Cu, with one Cu vacancy, at the interface: in this narrow cell it can travel through its periodic image, by a closed row of displaced atoms or by leaving a part of itself behind, which is no lone defect's route. Such forms, and the hops whose proposed paths do so, were set aside. ", "For Ti as an interstitial, or on a site beside an interstitial Cu atom, at the interface: its highest hop along [110] moves 8 atoms at once, by 11.3 Å in all, in a cell only 9.1 Å wide, so its barrier may depend on that width.", "For Ti as an interstitial, or on a site beside an interstitial Cu atom, at the interface: its highest hop along [-110] moves 8 atoms at once, by 11.3 Å in all, in a cell only 9.1 Å wide, so its barrier may depend on that width."]}, "run_times": ["search for forms and paths on the learned potential PET-MAD, 24 runs (107 to 178 atoms): 2 to 3,021 s each on 8 vCPUs (AMD EPYC, AMD EPYC 9755, Intel Xeon).", "search for forms and paths on the learned potential PET-MAD, 3 runs (176 to 178 atoms): 1,005 to 7,774 s each on 16 vCPUs (AMD EPYC, AMD EPYC 9755).", "force constants on the learned potential PET-MAD, from which DFT's optimiser starts, 53 runs (176 to 178 atoms): 50 to 207 s each on 8 vCPUs (AMD EPYC, AMD EPYC 9755, Intel Xeon).", "r²SCAN relaxations of forms, paths and saddles in the DFT code, 59 runs (176 to 178 atoms): 20 to 835 s each on one H100.", "r²SCAN single point, with a search for lower electronic states, in the DFT code, 23 runs (107 to 178 atoms): 30 to 89 s each on one H100.", "PBEsol stresses of the perfect crystal, for its lattice, in the DFT code (1 atoms): 4 s on 16 vCPUs (AMD EPYC).", "PBEsol single point, with a search for lower electronic states, in the DFT code, 12 runs (107 to 178 atoms): 23 to 58 s each on one H100.", "RPBE stresses of the perfect crystal, for its lattice, in the DFT code (1 atoms): 5 s on 16 vCPUs (AMD EPYC).", "RPBE single point, with a search for lower electronic states, in the DFT code, 12 runs (107 to 178 atoms): 25 to 60 s each on one H100.", "r²SCAN single point, with a search for lower electronic states, in the DFT code (177 atoms): 82 s on one H200.", "PBEsol single point, with a search for lower electronic states, in the DFT code (177 atoms): 43 s on one H200.", "RPBE single point, with a search for lower electronic states, in the DFT code (177 atoms): 40 s on one H200.", "r²SCAN relaxations of forms, paths and saddles in the DFT code, 10 runs (107 to 108 atoms): 333 to 1,155 s each on 16 vCPUs (AMD EPYC, AMD EPYC 9755, Intel Xeon 6975P-C, Intel Xeon Platinum 8259CL)."]}